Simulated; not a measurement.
{"formula": "LaCuPuS4", "space_group": "P-1", "property": "band gap", "method": {"name": "HSE06, without phonons or spin–orbit coupling", "program": "dft", "known_error": "We have no test on such magnets, and in our tests on four magnetic dioxides of actinides HSE06 missed the measured gap by 0.3 eV on average."}, "notes": ["The least direct gap is taken within one spin.", "Spin–orbit coupling, which is left out, splits a partly filled f shell, and may change this gap markedly.", "Coordinates of k are in the reciprocal axes of the conventional cell.", "The remaining notes are on the crystal's structure and ground state.", "A partly filled 5f shell has several states in r²SCAN, and a calculation can end in one that is up to 0.1 eV per atom above the lowest, with another gap and another ranking of the magnetic orders. An order of the 5f electrons can distort a crystal far more here than it really does: in our tests it strained a cubic one by 3.5%.", "r²SCAN puts the filled 5f levels of plutonium too high and the empty ones too low, so the real gap may be much wider than r²SCAN's.", "r²SCAN can choose the wrong magnetic order, or give one to a crystal that really has none."], "caution": "The crystal's structure or ground state is in some doubt; see the notes after the results.", "structure": {"cell": {"a": 8.105, "b": 8.83, "c": 8.878, "alpha": 80.09, "beta": 76.71, "gamma": 76.81}, "sites": [["La", "2i", 0.0666, 0.4804, 0.2365], ["La", "2i", 0.0687, 0.9996, 0.7427], ["Cu", "2i", 0.3072, 0.7475, 0.0158], ["Cu", "2i", 0.3146, 0.2544, 0.49], ["Pu", "2i", 0.429, 0.5108, 0.7638], ["Pu", "2i", 0.4436, 0.0062, 0.2433], ["S", "2i", 0.1137, 0.6645, 0.917], ["S", "2i", 0.1217, 0.1546, 0.4055], ["S", "2i", 0.2483, 0.0056, 0.0121], ["S", "2i", 0.2501, 0.2721, 0.7442], ["S", "2i", 0.2508, 0.7295, 0.2847], ["S", "2i", 0.2516, 0.5284, 0.4814], ["S", "2i", 0.4007, 0.8387, 0.5945], ["S", "2i", 0.4063, 0.3333, 0.0793]], "relaxed_in": "r²SCAN", "starting_structure": "a calculated one from the Alexandria database"}, "values": {"band_gap_eV": 1.2, "gap_type": "indirect", "valence_top_at": "zone-boundary point k = (0, 0.5, 0)", "conduction_bottom_at": "zone-boundary point k = (0, 0.5, 0.5)", "least_direct_gap_eV": 1.6, "least_direct_gap_at": "zone-boundary point k = (0, 0.5, 0.5)", "band_gap_with_spin_orbit_eV": null}, "ground_state": {"method": "r²SCAN", "program": "dft", "energy_above_hull_meV_per_atom": 33, "band_gap_eV": 0.52, "band_gap_with_spin_orbit_eV": 0.37, "magnetic_order": "ferromagnetic", "kind_of_order_is_decided_in_this_method": false}, "notes_on_the_results": {"notes": ["Both edges belong to the majority spin.", "HSE06 with spin–orbit coupling isn't set up here for magnets. The change that the coupling makes in r²SCAN would leave a gap of 1.06 eV, but what it does to this partly filled shell there needn't hold in HSE06.", "The remaining notes are on the crystal's structure and ground state.", "The crystal's relaxation began in space group P2_1/m with 14 atoms in the primitive cell, and didn't keep that symmetry.", "The ground state's moments on plutonium are the spins alone, without the orbital moments that spin–orbit coupling brings. The real moments on plutonium, and their order, may be quite different, or they may vanish.", "The magnetic order is undecided, since an order that lay near or below parallel spins in rougher runs has no final run on this structure.", "The ground state's band edges weren't searched for again with spin–orbit coupling, so its gap with that may be too wide."]}, "run_times": {"this_property": ["HSE06 single point with band energies, 2 runs (28 atoms, 12 k-points, bands at 10 k-points, spin-polarised): 36 to 39 min each on 16 vCPUs (AMD EPYC).", "PBEsol+U single point, 2 runs (28 atoms, 8 k-points, spin-polarised): 39 s to 2.5 min each on 4 vCPUs (AMD EPYC).", "PBEsol+U search for the lowest filling of the orbitals (28 atoms, 8 k-points, spin-polarised, light settings): 4.9 min on 4 vCPUs (AMD EPYC).", "Together these used 20 vCPU-hours."]}}